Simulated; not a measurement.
{"formula": "RbNiH3", "space_group": "P6_3/mmc", "property": "refractive index and optical absorption", "method": {"name": "r²SCAN by independent particles, moved to HSE06's gap, without excitons, local fields, phonons or spin–orbit coupling", "program": "dft", "known_error": "We have no test on magnets, and in our tests on 54 other crystals with direct gaps over 1.2 eV, it missed the refractive index measured below the gap by 3% on average."}, "notes": ["HSE06 can open a false gap in a magnetic chalcogenide, pnictide or intermetallic compound of V, Cr, Fe, Co or Ni that is really a metal, or make a real gap far too wide: in one of our tests three times the measured one.", "The onsets share the error of HSE06's gap. In our tests on 44 magnetic insulators of 3d metals, HSE06 missed the measured gap, mostly an edge of absorption, by 0.7 eV on average, and was usually too wide.", "The remaining notes are on the crystal's structure and ground state.", "r²SCAN can choose the wrong magnetic order, or give one to a crystal that really has none."], "caution": "Some of these results are doubtful; see the notes after them.", "values": {"refractive_index_at_long_wavelengths": 2.06, "electronic_permittivity": 4.42, "refractive_index_at_589_nm": 2.27, "refractive_index_at_589_nm_by_polarisation": {"across c": 1.82, "along c": 3.16}, "birefringence_at_long_wavelengths": 0.887, "birefringence_at_589_nm": 1.355, "abbe_number": 5.0, "onset_of_direct_absorption_at_1_per_μm_eV": 2.93, "onset_above_band_gap_eV": 0.0, "onset_of_direct_absorption_at_10_per_μm_eV": 3.03, "direct_absorption_at_589_nm_per_μm": 0, "efficiency_of_an_ideal_solar_cell_0.5_μm_thick_by_direct_absorption_percent": 5.5}, "structure": {"cell": {"a": 5.863, "c": 4.65}, "sites": [["Rb", "2c", "1/3", "2/3", 0.25], ["Ni", "2a", 0, 0, 0], ["H", "6h", 0.8803, 0.7606, 0.25]], "relaxed_in": "r²SCAN", "starting_structure": "a calculated one, made by putting other elements into a structure from the Materials Project or the Crystallography Open Database and relaxing it with the learned potential PET-OMat"}, "ground_state": {"method": "r²SCAN", "program": "dft", "energy_above_hull_meV_per_atom": 0, "magnetic_order": "antiferromagnetic"}, "notes_on_the_results": {"notes": ["Every transition is moved up by 1.71 eV, which makes the least direct gap 2.93 eV, as in HSE06. That is also its band gap.", "The transition across r²SCAN's least direct gap is weak: its Kane energy 2|p|²/m is 0.70 eV, as a mean over polarisations (0.05 across c and 2.0 along c). Several states lie at each end, and the Kane energy is summed over those at one end. The first transition at that point whose mean Kane energy is 1 eV or more lies 0.23 eV higher.", "Some polarisation reaches 1 per μm at 2.93 eV, and at 3.04 eV all of them do, a spread of 0.11 eV. By axis, it is first reached at 3.00 eV across c and 2.93 eV along c.", "Up to 10 eV, the mean ε₂, smoothed by 0.1 eV, has 5 peaks, of which the lowest in energy and the most prominent are 15 at 3.3 eV, 2.1 at 6.3 eV, 3.2 at 8.0 eV and 3.2 at 9.1 eV.", "The mean indices, the absorption, its onsets and the efficiency are from n and k averaged over the three principal polarisations, whose permittivities are the eigenvalues of the complex tensor. The electronic permittivity is the mean of those eigenvalues in the static limit, and so needn't be the mean index squared.", "Sunlight (AM1.5G) offers 2.3 mA/cm² above the band gap of 2.93 eV, of which a film 500 nm thick on a mirror, with no reflection at its front, absorbs 2.3. With only the radiative loss of a perfect absorber with that gap, a film's efficiency would be 5.5%. That is as uncertain as the absorption near the edge.", "The shift exceeds the gap that it corrects, so the strength of the absorption near the edge is uncertain. Where that absorption is strong, the index is uncertain too, even at long wavelengths. In a magnet one shift for all transitions is crude, and those within an ion's own shell, which colour many such crystals, are missing. Its magnetic order, with its orbitals, has less symmetry than the given structure, and so adds to any difference between polarisations. Domains, or warmth, would average that part out.", "The remaining notes are on the crystal's structure and ground state.", "Without a U, the gap in r²SCAN of a compound with moments on an open d shell can be several times too narrow."]}, "run_times": {"this_property": ["HSE06 single point with band energies (20 atoms, 30 k-points, bands at 5 k-points, spin-polarised): 22 s on 16 vCPUs (AMD EPYC).", "r²SCAN single point with independent-particle optics (20 atoms, 144 k-points, 72-point k-mesh for the optics, 140 bands, k·p interpolation between the k-points, spin-polarised): 61 s on 16 vCPUs (Intel Xeon).", "r²SCAN single point with independent-particle optics (20 atoms, 144 k-points, 1 k-point for the optics, 46 empty bands, spin-polarised): 50 s on 16 vCPUs (Intel Xeon).", "Together these used 35 vCPU-minutes."]}}